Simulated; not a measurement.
{"material": "amorphous SiO₂/largely crystalline HfO₂ with an oxide layer of Ho, at 10.9×10¹⁴ cations/cm²", "family": "thinner and thicker dipole layers between amorphous silica and largely crystalline hafnia", "design": {"dopant": "Ho", "codopant": null, "share": 50, "cations": 12}, "added_cations_1e14_per_cm2": {"Ho": 10.88}, "method": "Learned potentials made this structure. NEP89 quenched the two films, and PET-MAD relaxed them, and then, with every mass set to 25 u, melted the middle of the stack at 5000 K, held it at 3200 K for 4.5 ps, cooled it to 1400 K in 9 ps and then to 100 K, and relaxed it. r²SCAN in our DFT code at 500 eV (PAW, Γ point, dipole correction) then relaxed it for up to 12 steps, towards 0.12 eV/Å. Atoms tagged 0 stayed where the potentials put them, and those tagged 2 moved as one body. The undoped stacks' and crystalline oxides' values were calculated beforehand in our DFT code, with the same PAW files. A threshold shift is the vacuum step of a blank, which is the same stack with a layer of HfO₂, less this stack's. The learned potential is poor for open 4f shells, so it melted Y in place of Ho, and only the DFT relaxation tells the two apart. There Ho is trivalent, with its 4f electrons held in the core, so their levels are left out of the gap. The blank's layer has as many cations as this one. What HSE06 adds to the blank is taken from a blank with eight. No cell was tested for whether bonds still join the silica to the hafnia.", "check_against_measurements": "At this dose the method failed its check. With La, Al and Y, mean shifts from the blank were 0.37 V off, where predicting no shift gives 0.29, though the three came out in the measured order. From the stack with no layer, which wasn't the check's zero, they were 0.20 V off. The measured values were interpolated or scaled from other doses, and the other elements and quantities are unchecked at this one. No measured shift was compared for Ho.", "limits": "There is no silicon channel, gate metal or fixed charge, and the layer was put at the interface by hand. The potentials have no explicit long-range electrostatics. PET-MAD's energies favour large dipoles more than r²SCAN's do, so it probably exaggerates differences between layers. The slab's free faces can set its gap. The melt's height is fixed by an assumed volume for each oxide, which the added thickness mostly repeats.", "note": "This is one small glass. Its step scatters from glass to glass by 0.6 to 1.2 V, depending on the layer, so only the mean of many is a prediction. A state's shares are as our DFT code divides it among the atoms, and another division would give other shares.", "caution": "Some of these results are doubtful; see the notes after them.", "zero_of_the_shifts": "The blank only adds HfO₂ to HfO₂, which should shift nothing, yet its vacuum step lies 0.41 ± 0.05 V from that of the stack with no layer, for an unknown cause. So the zero of these shifts is unsure by about that much, and those from the blank were mostly more negative than the measured ones.", "threshold_shift_of_all_cells_V": {"mean": -0.715, "standard_error": 0.075, "cells": 128, "mean_from_the_stack_with_no_layer": -0.305}, "r2SCAN": {"vacuum_step_hafnia_less_silica_eV": -2.17, "slab_gap_eV": 3.68, "highest_filled_state_shares": {"O": 0.95, "Si": 0.04, "Hf": 0.0, "Ho": 0.01}, "lowest_empty_state_shares": {"O": 0.4, "Si": 0.0, "Hf": 0.6, "Ho": 0.0}, "threshold_shift_V": 0.041, "largest_force_left_eV_per_angstrom": 0.12, "dopants": {"Ho": {"effective_coordination_number": 5.67, "oxygen_bond_angstrom": 2.267, "share_of_its_oxygens_on_Si": 0.4, "share_of_its_oxygens_on_Hf": 0.57}}, "Si_O_Si_bridges": 40, "oxygens_on_one_Si": 16, "O_O_bonds": 0}, "structure_from_the_learned_potentials": {"cell_angstrom": [10.5, 10.5, 30.0], "elements": "O Si O O O O O O O O O O O Si Si Si O O Si Si O O O O Si Si O Si Si O Si O Si O O O O Si O Si Si O O O Si O O O O O Si O O O O O O O Si O Si O Si O O Si Si Si Si O O O O Hf O O O Hf O O O Hf O O Hf O O Hf Hf O O Hf O O O O Hf O O O O Hf Hf O Hf O Hf Hf O Hf O O O Hf O O Hf O O Hf O O O Hf Hf O Hf O O O O Hf Hf O O Hf O O O O O Hf O O O Ho Ho O Ho Ho Ho O O Ho O O O O Ho O O O O Ho O Ho O O O Ho Ho O Ho O", "tags": "100110001110111100110010000011100110110001111101011010011110000111001100121121222111221122211111122121222221211212221121221121112212211221112221111111111111111111111111111111", "positions_angstrom": [[9.106, 8.253, 12.639], [8.002, 7.991, 5.89], [7.133, 3.147, 7.261], [7.875, 6.554, 9.279], [3.417, 3.877, 9.803], [8.863, 3.274, 5.353], [6.727, 7.056, 5.503], [1.797, 2.548, 8.34], [0.48, 5.08, 13.505], [7.177, 6.541, 12.425], [0.66, 4.389, 9.338], [3.029, 1.208, 6.426], [10.183, 10.335, 11.451], [5.299, 0.652, 11.654], [5.345, 0.723, 15.324], [3.386, 6.38, 14.197], [7.755, 9.486, 5.228], [6.931, 1.698, 5.004], [6.565, 5.242, 11.735], [2.43, 8.427, 11.818], [6.109, 5.636, 7.636], [7.339, 0.576, 7.364], [1.067, 10.473, 15.24], [2.779, 5.827, 8.242], [5.842, 5.8, 6.049], [6.678, 1.872, 8.131], [9.803, 2.257, 7.809], [6.895, 0.259, 5.806], [4.451, 9.06, 9.449], [0.91, 7.952, 11.426], [1.702, 4.666, 12.524], [10.271, 7.116, 8.021], [10.006, 3.238, 6.49], [4.065, 1.274, 12.464], [7.698, 4.161, 11.203], [5.298, 10.439, 5.808], [5.727, 5.58, 10.361], [7.422, 2.594, 10.96], [10.113, 4.796, 6.936], [2.876, 5.554, 6.642], [8.895, 7.682, 8.68], [7.543, 2.039, 9.47], [8.381, 1.799, 11.982], [4.984, 10.345, 10.283], [9.996, 8.747, 11.387], [10.458, 1.699, 13.246], [8.03, 8.326, 7.475], [5.631, 4.479, 12.8], [1.516, 6.285, 6.057], [3.085, 7.477, 13.031], [9.963, 1.37, 11.766], [4.183, 9.732, 7.974], [5.888, 2.173, 11.231], [0.881, 2.665, 5.841], [4.234, 6.1, 5.918], [9.281, 8.591, 9.931], [2.338, 9.869, 12.43], [3.309, 8.377, 10.407], [2.232, 4.909, 9.561], [3.01, 3.944, 6.448], [10.464, 6.344, 6.597], [6.355, 4.455, 5.234], [4.367, 0.51, 7.012], [1.569, 1.787, 17.688], [10.45, 2.139, 10.419], [6.266, 6.424, 9.061], [2.219, 2.569, 6.76], [7.271, 3.165, 5.648], [0.35, 2.81, 9.019], [5.537, 7.878, 9.14], [9.401, 7.14, 5.591], [5.075, 1.674, 7.914], [7.543, 9.042, 17.691], [9.298, 10.238, 24.568], [4.034, 5.507, 19.871], [2.04, 7.301, 19.194], [5.798, 8.774, 23.174], [7.727, 8.719, 19.697], [2.298, 0.997, 22.988], [2.298, 3.523, 23.176], [7.548, 1.031, 24.944], [7.517, 1.08, 17.69], [6.131, 2.64, 18.985], [1.902, 9.982, 20.145], [7.547, 7.656, 23.464], [4.046, 6.282, 24.936], [4.258, 0.528, 19.673], [0.508, 8.647, 19.648], [2.298, 10.24, 24.569], [4.049, 9.09, 24.996], [9.296, 0.992, 22.985], [5.667, 6.399, 20.835], [7.036, 5.118, 20.185], [7.578, 7.448, 21.344], [3.112, 4.949, 13.406], [6.62, 5.717, 17.112], [0.748, 4.734, 15.689], [4.048, 1.032, 24.939], [2.298, 8.772, 23.177], [9.921, 6.096, 15.873], [5.798, 6.248, 22.983], [2.507, 1.334, 20.77], [4.048, 2.407, 23.469], [9.298, 3.518, 23.18], [5.798, 4.991, 24.565], [7.545, 3.842, 24.994], [4.046, 7.658, 23.466], [9.191, 1.13, 20.753], [7.547, 9.09, 24.991], [7.315, 4.299, 18.31], [3.91, 7.556, 21.374], [0.549, 3.839, 24.994], [9.462, 1.648, 18.796], [5.799, 10.241, 24.568], [9.299, 8.769, 23.176], [0.545, 6.28, 24.944], [0.625, 3.327, 18.906], [2.535, 2.865, 19.562], [9.301, 6.241, 22.983], [2.271, 6.11, 20.838], [2.292, 6.246, 22.986], [4.048, 3.841, 24.994], [0.496, 2.009, 21.121], [0.234, 0.722, 16.719], [0.547, 7.652, 23.47], [5.657, 0.727, 16.995], [5.816, 1.592, 20.622], [9.246, 4.378, 18.88], [0.548, 9.089, 24.996], [7.547, 6.283, 24.936], [5.85, 7.964, 19.584], [2.297, 4.99, 24.567], [7.547, 2.404, 23.47], [4.15, 2.337, 21.456], [7.63, 2.267, 21.364], [0.548, 2.404, 23.468], [5.798, 3.524, 23.174], [7.579, 2.913, 16.848], [0.568, 7.37, 21.315], [0.832, 4.784, 20.449], [5.8, 0.998, 22.987], [9.298, 4.989, 24.568], [0.546, 1.029, 24.94], [9.443, 9.672, 20.542], [4.36, 3.964, 16.775], [9.283, 7.988, 16.784], [3.812, 8.82, 19.4], [9.266, 7.431, 19.072], [9.263, 5.784, 20.689], [2.152, 1.015, 13.674], [3.81, 2.081, 17.61], [4.884, 6.472, 14.832], [6.281, 1.905, 14.678], [3.411, 5.788, 17.585], [0.174, 9.41, 17.773], [1.971, 5.497, 11.133], [3.784, 1.21, 15.394], [8.011, 4.343, 14.359], [6.957, 8.597, 13.282], [1.951, 3.087, 12.365], [5.68, 9.661, 14.936], [7.864, 7.711, 15.096], [7.222, 0.247, 19.758], [4.057, 3.381, 11.719], [4.109, 7.864, 17.49], [5.951, 7.905, 16.421], [1.422, 4.648, 17.594], [10.467, 2.888, 15.8], [6.459, 10.358, 12.357], [8.981, 6.178, 13.784], [8.628, 2.291, 14.576], [8.73, 0.577, 16.183], [5.957, 4.293, 15.14], [2.371, 6.149, 15.483]]}, "structure_after_r2SCAN": {"cell_angstrom": [10.5, 10.5, 30.0], "elements": "O Si O O O O O O O O O O O Si Si Si O O Si Si O O O O Si Si O Si Si O Si O Si O O O O Si O Si Si O O O Si O O O O O Si O O O O O O O Si O Si O Si O O Si Si Si Si O O O O Hf O O O Hf O O O Hf O O Hf O O Hf Hf O O Hf O O O O Hf O O O O Hf Hf O Hf O Hf Hf O Hf O O O Hf O O Hf O O Hf O O O Hf Hf O Hf O O O O Hf Hf O O Hf O O O O O Hf O O O Ho Ho O Ho Ho Ho O O Ho O O O O Ho O O O O Ho O Ho O O O Ho Ho O Ho O", "tags": "100110001110111100110010000011100110110001111101011010011110000111001100121121222111221122211111122121222221211212221121221121112212211221112221111111111111111111111111111111", "positions_angstrom": [[9.032, 8.524, 12.604], [8.002, 7.991, 5.89], [7.133, 3.147, 7.261], [7.86, 6.576, 9.284], [3.363, 3.919, 9.897], [8.863, 3.274, 5.353], [6.727, 7.056, 5.503], [1.797, 2.548, 8.34], [0.706, 5.459, 13.452], [7.348, 6.647, 12.302], [0.655, 4.448, 9.265], [3.029, 1.208, 6.426], [10.087, 10.499, 11.287], [5.41, 0.745, 11.592], [5.547, 1.053, 15.19], [3.634, 6.808, 14.004], [7.755, 9.486, 5.228], [6.931, 1.698, 5.004], [6.724, 5.328, 11.673], [2.38, 8.762, 11.741], [6.109, 5.636, 7.636], [7.339, 0.576, 7.364], [1.322, 10.759, 15.179], [2.779, 5.827, 8.242], [5.842, 5.8, 6.049], [6.678, 1.872, 8.131], [9.803, 2.257, 7.809], [6.895, 0.259, 5.806], [4.46, 9.112, 9.446], [0.871, 8.157, 11.516], [1.899, 4.996, 12.458], [10.271, 7.116, 8.021], [10.006, 3.238, 6.49], [4.221, 1.391, 12.453], [7.8, 4.25, 11.046], [5.298, 10.439, 5.808], [5.738, 5.596, 10.375], [7.506, 2.677, 10.89], [10.113, 4.796, 6.936], [2.876, 5.554, 6.642], [8.895, 7.682, 8.68], [7.61, 2.012, 9.442], [8.454, 1.99, 12.003], [5.028, 10.393, 10.269], [9.943, 8.92, 11.345], [10.593, 1.836, 13.178], [8.03, 8.326, 7.475], [5.853, 4.562, 12.795], [1.516, 6.285, 6.057], [3.153, 8.002, 13.009], [10.015, 1.502, 11.734], [4.183, 9.732, 7.974], [5.959, 2.277, 11.14], [0.881, 2.665, 5.841], [4.234, 6.1, 5.918], [9.283, 8.615, 9.904], [2.214, 10.275, 12.139], [3.244, 8.525, 10.354], [2.211, 4.957, 9.54], [3.01, 3.944, 6.448], [10.464, 6.344, 6.597], [6.355, 4.455, 5.234], [4.367, 0.51, 7.012], [1.843, 2.135, 17.663], [10.523, 2.302, 10.438], [6.253, 6.441, 9.054], [2.219, 2.569, 6.76], [7.271, 3.165, 5.648], [0.357, 2.866, 8.986], [5.509, 7.886, 9.172], [9.401, 7.14, 5.591], [5.075, 1.674, 7.914], [7.851, 9.55, 17.421], [9.606, 10.767, 24.264], [4.333, 5.99, 19.634], [2.329, 7.766, 18.93], [6.106, 9.304, 22.871], [8.049, 9.188, 19.406], [2.606, 1.527, 22.684], [2.607, 4.052, 22.872], [7.857, 1.561, 24.64], [7.767, 1.501, 17.461], [6.413, 3.108, 18.755], [2.218, 10.425, 19.897], [7.855, 8.185, 23.16], [4.355, 6.812, 24.632], [4.536, 0.995, 19.404], [0.816, 9.129, 19.378], [2.607, 10.769, 24.265], [4.357, 9.619, 24.692], [9.604, 1.521, 22.681], [5.974, 6.896, 20.523], [7.364, 5.606, 19.945], [7.855, 7.967, 21.049], [3.387, 5.456, 13.086], [6.765, 6.081, 16.949], [0.969, 5.184, 15.561], [4.357, 1.561, 24.635], [2.607, 9.302, 22.873], [10.199, 6.615, 15.731], [6.107, 6.778, 22.679], [2.815, 1.819, 20.445], [4.356, 2.936, 23.165], [9.606, 4.047, 22.876], [6.106, 5.521, 24.261], [7.853, 4.371, 24.69], [4.355, 8.188, 23.162], [9.466, 1.595, 20.474], [7.855, 9.619, 24.687], [7.613, 4.718, 18.1], [4.24, 8.091, 21.063], [0.858, 4.368, 24.69], [9.665, 2.111, 18.529], [6.107, 10.77, 24.264], [9.608, 9.298, 22.872], [0.854, 6.809, 24.64], [0.917, 3.778, 18.737], [2.889, 3.43, 19.327], [9.61, 6.771, 22.68], [2.557, 6.593, 20.566], [2.601, 6.776, 22.682], [4.357, 4.371, 24.69], [0.783, 2.506, 20.768], [0.492, 1.232, 16.535], [0.856, 8.182, 23.166], [5.89, 1.127, 16.859], [6.103, 2.043, 20.374], [9.555, 4.836, 18.645], [0.857, 9.618, 24.692], [7.856, 6.812, 24.632], [6.165, 8.388, 19.172], [2.606, 5.52, 24.264], [7.855, 2.934, 23.166], [4.446, 2.814, 21.171], [7.924, 2.76, 21.073], [0.857, 2.933, 23.164], [6.106, 4.053, 22.87], [7.814, 3.345, 16.6], [0.856, 7.854, 21.043], [1.105, 5.278, 20.248], [6.109, 1.527, 22.683], [9.606, 5.519, 24.264], [0.854, 1.559, 24.636], [9.74, 10.147, 20.272], [4.58, 4.344, 16.524], [9.587, 8.597, 16.438], [4.091, 9.267, 19.092], [9.559, 7.9, 18.771], [9.571, 6.303, 20.39], [2.3, 1.288, 13.573], [4.074, 2.49, 17.404], [5.179, 6.967, 14.514], [6.514, 2.208, 14.543], [3.7, 6.156, 17.378], [0.391, 9.943, 17.598], [1.895, 5.705, 11.001], [3.988, 1.562, 15.28], [8.278, 4.699, 14.231], [6.837, 8.641, 13.226], [2.169, 3.404, 12.548], [5.846, 9.973, 14.871], [8.013, 8.016, 14.98], [7.49, 0.687, 19.538], [4.224, 3.538, 11.734], [4.308, 8.24, 17.234], [6.242, 8.288, 16.386], [1.724, 5.083, 17.425], [10.758, 3.283, 15.661], [6.593, 10.451, 12.258], [9.185, 6.536, 13.667], [8.825, 2.644, 14.412], [8.998, 0.986, 15.971], [6.232, 4.614, 15.017], [2.683, 6.444, 15.306]]}, "notes_on_the_results": {"known_limit": "Where our DFT code holds a lanthanide's 4f shell in the core, it uses pslibrary's PAW files with an added f projector. That projector was set by agreement with VASP, so a repeat in VASP isn't wholly independent. "}, "run_times": ["melt and quench of 2 cells with the learned potential PET-MAD, 64 runs (174 atoms): 2,765 to 5,926 s each on 4 vCPUs (AMD EPYC, Intel Xeon).", "r²SCAN relaxation in our DFT code, 128 runs (174 atoms): 174 to 1,104 s each on 16 vCPUs (AMD EPYC, Intel Xeon).", "HSE06 single point in our DFT code, 4 runs (174 atoms): 585 to 1,023 s each on 16 vCPUs (AMD EPYC, Intel Xeon)."]}